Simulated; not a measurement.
{"formula": "Nb2FePt9", "space_group": "P4/mmm", "property": "magnetic ground state among collinear orders", "method": {"name": "r²SCAN", "program": "dft", "known_error": "On metals of V to Ni other than oxides and halides in our tests, it told rightly whether a magnet has a net moment or is an antiferromagnet in 82 of 96, made strong magnets' net moments 14% too large on average, and gave moments to 13 of 22 that have no magnetic order. Its competing phases and elements may have used any of our builds. Put on one zero, their energies agreed within 0.13 meV per atom in nine of ten, but about one magnetic run in fifty ended in another state."}, "notes": ["The moments are spins alone, and a site's is that within a sphere whose radius is about 0.4 of its atom's shortest bond.", "The values with spin–orbit coupling rest on a further run, with no atom moved and the spins started along c. All the others leave it out.", "r²SCAN puts the magnetic metals Cr, Fe and Co too low in energy beside many of their compounds, so one that has been made can seem unstable, most of all where that element is among its competing phases.", "Plain r²SCAN's moments in the antiferromagnetic metals that we tested were about right where the measured ones are large, but 1 to 2 μB too high where those are about 2 μB or less. Plain r²SCAN also gives moments, small or large, to many metals that have no magnetic order."], "caution": "Some of these results are doubtful; see the notes after them.", "structure": {"cell": {"a": 3.956, "c": 11.797}, "sites": [["Nb", "2g", 0, 0, 0.3252], ["Fe", "1a", 0, 0, 0], ["Pt", "1c", 0.5, 0.5, 0], ["Pt", "2e", 0, 0.5, 0.5], ["Pt", "2h", 0.5, 0.5, 0.3343], ["Pt", "4i", 0, 0.5, 0.1673]], "relaxed_in": "r²SCAN", "starting_structure": "a calculated one from the Alexandria database"}, "values": {"magnetic_order": "antiferromagnetic", "kind_of_order_is_decided_in_this_method": true, "net_moment_μB_per_formula_unit": 0.0, "site_moments_μB": {"Nb": [0.06, -0.06], "Fe": [3.46, -3.46]}, "with_spin_orbit": {"sizes_of_spin_moments_μB": {"Fe": 3.45}}, "without_it_on_the_same_k_points": {"sizes_of_spin_moments_μB": {"Fe": 3.47}}, "list_of_orders_from_another_structure_or_filling": [{"order": "the ground state's order (spins opposed in half of the Fe–Fe pairs at 3.96 Å and none at 11.75 Å)", "energy_meV_per_magnetic_atom": -86}, {"order": "spins opposed in half of the Fe–Fe pairs at 3.96 Å and all at 11.75 Å", "energy_meV_per_magnetic_atom": -84}, {"order": "parallel spins", "energy_meV_per_magnetic_atom": 0}, {"order": "spins opposed in none of the Fe–Fe pairs at 3.96 Å and all at 11.75 Å", "energy_meV_per_magnetic_atom": 8.4}, {"order": "spins opposed in all of the Fe–Fe pairs at 3.96 Å and all at 11.75 Å", "energy_meV_per_magnetic_atom": 15.6}]}, "ground_state": {"method": "r²SCAN", "program": "dft", "energy_above_hull_meV_per_atom": 34}, "notes_on_the_results": {"notes": ["By their coarse meshes of k-points, the list's energies can be several meV off.", "The runs in the list of orders had another structure, spin state or filling of the orbitals than the ground state, so their energies don't measure the coupling of its spins.", "Spins are opposed in half of the Fe–Fe pairs at 3.96 Å and in all at 5.59 Å. The spins form alternating (100) layers, 4.0 Å apart.", "This is the lowest state found from seven collinear starts. The list's distances and energies, per Fe, are from rougher runs with fewer k-points, on the structure to which parallel spins first relaxed. With the two compared states relaxed and with the full k-points, this state lies 48 meV per Fe below parallel spins. The list leaves out further states, from +17.9 up.", "Parallel spins gain 45 meV per Fe by a distortion that changes the crystal's symmetry, to which an opposed order led, and the comparison allows for that.", "In its magnetic order, a distortion strains the crystal by up to 0.4%, which is averaged out in the structure that is given."]}}